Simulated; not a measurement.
{"formula": "ZnP", "space_group": "Pbca", "property": "band gap under pressure", "method": {"name": "r²SCAN, from cells of slightly less and more volume with the shape and atoms relaxed, at 0 K", "program": "dft", "known_error": "In our tests of r²SCAN on nine mostly stiff crystals without moments, the gap's dE/d ln V was on average 1.0 eV from the measured one and its dE/dP 7 meV per GPa, though a soft crystal's error per GPa can be many times that."}, "structure": {"cell": {"a": 5.404, "b": 6.97, "c": 7.292}, "sites": [["Zn", "8c", 0.0305, 0.1186, 0.1359], ["P", "8c", 0.1309, 0.5675, 0.9052]], "relaxed_in": "r²SCAN", "starting_structure": "a calculated one, made by putting other elements into a structure from the Materials Project or the Crystallography Open Database and relaxing it with the learned potential PET-OMat"}, "values": {"gap_slope_with_pressure_meV_per_GPa": -41.0, "gap_slope_with_log_volume_eV": 3.51, "least_direct_gap_slope_with_log_volume_eV": -1.01, "hydrostatic_bulk_modulus_GPa": 85.6}, "ground_state": {"method": "r²SCAN", "program": "dft", "energy_above_hull_meV_per_atom": 43, "band_gap_eV": 1.07, "magnetic_order": "none"}, "notes_on_the_results": {"notes": ["With 2% less and more volume (steps of 0.02 in ln V), and the shape and atoms relaxed, the pressure changes by +1.79 and −1.63 GPa, which is a bulk modulus of 85.6 GPa. Each 1% of volume changes a by 0.35%, b by 0.28% and c by 0.36%.", "The r²SCAN gap changes by −72 meV when squeezed and by +68 meV when stretched, so dE/d ln V is 3.51 eV and dE/dP is −41.0 meV per GPa.", "The least direct gap changes by +19 meV when squeezed and by −22 meV when stretched, so its dE/d ln V is −1.01 eV and its dE/dP is 11.9 meV per GPa.", "The remaining notes are on the crystal's structure and ground state.", "At its size, the gap in r²SCAN is typically 20 to 40% too narrow, by our tests, and can be under half the real one."]}, "run_times": {"this_property": ["r²SCAN relaxation in a fixed cell, 6 runs (16 atoms, 160 k-points): from 8 s (1 step) to 18 s (5 steps) on 16 vCPUs (AMD EPYC), summing to 78 s.", "r²SCAN single point with band energies, 3 runs (16 atoms, bands at 52 k-points): from 6 s (54 k-points) to 8 s (48 k-points) on 16 vCPUs (AMD EPYC), summing to 22 s.", "Together these used 27 vCPU-minutes."]}}